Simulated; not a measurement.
{"formula": "MoAl3", "space_group": "C2/m", "property": "surface energy and work function", "of": {"face": "(0 0 1)", "termination": "Al, with Al at 0.44 Å and Mo at 1.21 Å beneath it as cut"}, "method": {"name": "r²SCAN on a slab", "program": "our DFT code", "known_error": "In our r²SCAN tests, work functions were 0.2 eV too low on average and up to 0.7 (37 faces of 16 crystals), and five elements' mean surface energies within 21% of measurement; compounds' are untested."}, "notes": ["The surface stress is rough: in our test on one face of a metal, it went from 0.8 to 1.9 N/m with the mesh and the thickness.", "The cut breaks 30.7 Al–Al (2.64 to 2.93 Å) and 27.3 Mo–Al (2.81 to 2.83 Å) bonds per nm², for the two new faces together.", "The slab is bare and stoichiometric. A learned potential (PET-OMat) chose its cut and starting positions, from which r²SCAN relaxed it. A reconstruction may have been missed, and no other thickness was tried.", "The remaining notes are on the crystal's structure and ground state.", "A measured crystal that otherwise matches it is reported with a distortion to a lower symmetry, which the calculated one lacks."], "caution": "The crystal's structure or ground state is in some doubt; see the notes after the results.", "structure": {"cell": {"a": 16.374, "b": 3.585, "c": 8.345, "beta": 102.07}, "sites": [["Mo", "4i", 0.0734, 0, 0.1788], ["Mo", "4i", 0.3048, 0, 0.272], ["Al", "4i", 0.0655, 0, 0.6776], ["Al", "4i", 0.1875, 0, 0.9698], ["Al", "4i", 0.1889, 0, 0.4799], ["Al", "4i", 0.3124, 0, 0.7795], ["Al", "4i", 0.4343, 0, 0.5798], ["Al", "4i", 0.4401, 0, 0.0842]], "relaxed_in": "r²SCAN", "starting_structure": "a measured one from the Crystallography Open Database", "slab": {"atoms": 32, "thickness_A": 16.3, "surface_cell": {"a": 3.59, "b": 8.38, "gamma": 77.6}}}, "values": {"surface_energy_J_per_m2": 2.15, "work_function_eV": 4.09, "tensile_surface_stress_averaged_over_directions_N_per_m": 1.1, "outer_atoms_move_out_from_slab_middle_A": {"Al": -0.14}}, "ground_state": {"method": "r²SCAN", "program": "our DFT code", "energy_above_hull_meV_per_atom": 0, "magnetic_order": "none"}, "notes_on_the_results": {"notes": ["The remaining notes are on the crystal's structure and ground state.", "The crystal's relaxation began in space group Cm with 16 atoms in the primitive cell, and ended within 0.03 Å of the higher symmetry of space group C2/m.", "An estimate puts this formula's other structure higher. It rests on a stored DFT result in VASP's r²SCAN, shifted by a fit to the scale of our DFT code's r²SCAN. Only the shift depends on a structure that a learned potential relaxed.", "The ground state's bands, in r²SCAN, touch or overlap only slightly, and that functional can close a real gap."]}, "run_times": {"this_property": ["The learned potential PET-OMat, first guess at the structure, which DFT may not use (16 atoms): 9 s on 4 vCPUs (AMD EPYC).", "The learned potential PET-OMat, screening and relaxations of candidate slabs, 3 runs (at most 112 atoms): from 45 s (1 face) to 3.5 min (17 faces) on 16 vCPUs (AMD EPYC), summing to 5.0 min.", "Our DFT code, r²SCAN relaxation in a fixed cell, 3 runs (cell with vacuum): from 1.9 min (32 atoms, 55 k-points, 4 steps) to 12 min (80 atoms, 16 k-points, 7 steps) on 16 vCPUs (Intel Xeon), summing to 25 min.", "Our DFT code, r²SCAN single point, 6 runs: from 40 s (16 atoms, 896 k-points) to 4.5 min (80 atoms, 30 k-points, cell with vacuum) on 16 vCPUs, summing to 9.2 min.", "Together these used 11 vCPU-hours.", "These runs were for 3 cuts of its faces together."]}}